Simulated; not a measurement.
{"formula": "YGeBi", "space_group": "Cmcm", "property": "orbital make-up of the electronic states", "method": {"name": "r²SCAN+rVV10, with Löwdin's projections of the states", "program": "our DFT code", "known_error": "In our tests on 61 crystals, our DFT code and VASP agreed within 0.05 eV on a centre and 1 point on a share nine times in ten, but another choice of orbitals often changes a share by 10 to 60% of itself, and typically moves a centre by 0.1 eV, or by 0.3 for an early metal's d and 0.7 for a metal's p."}, "notes": ["Our DFT code projects the states on free atoms' orbitals, made orthogonal by Löwdin's method, and our own script averages over energy, so counts and shares are approximate.", "A shell's centre is the mean energy of the middle 80% of its filled states, over all its element's atoms, and its marks are the means around their 10% and 90% points. Its count includes its share of the bonds, so a formally empty shell has one too.", "Energies are from the Fermi level, and states are counted down to −17 eV. A shell may have gaps between its marks, so its centre is a mean and needn't be a level. Weight in a distant band can pull a mark far out, and the centre too.", "Densities of states are of both spins, and are converged to about 5%, except beside narrow peaks and in dips. Those at the Fermi level are averaged over about 0.1 eV, so beside a steep edge they take in its tail.", "The rest of the states lies in shells that aren't named, such as most elements' outer s, or in no orbital, as between the atoms. Most metals' empty p shells aren't projected on, so their neighbours' counts and shares take in part of that weight.", "The d shell of Y is wide enough to take in part of the neighbours' states, so its weight in the filled states and at the Fermi level can be too high.", "These states are calculated without spin–orbit coupling, which would split Bi 6p."], "structure": {"cell": {"a": 4.438, "b": 16.52, "c": 4.141}, "sites": [["Y", "4c", 0, 0.0947, 0.25], ["Ge", "4c", 0, 0.4507, 0.25], ["Bi", "4c", 0, 0.7465, 0.25]], "relaxed_in": "r²SCAN+rVV10", "starting_structure": "a calculated one from the Alexandria database"}, "values": {"filled_shells": {"Y 4d": {"electrons_per_atom": 2.1, "centre_eV": -2.5, "lower_mark_eV": -8.3, "upper_mark_eV": -0.6}, "Ge 4s": {"electrons_per_atom": 1.4, "centre_eV": -8.47, "lower_mark_eV": -10.7, "upper_mark_eV": -4.2}, "Ge 4p": {"electrons_per_atom": 2.9, "centre_eV": -2.79, "lower_mark_eV": -6.6, "upper_mark_eV": -1.0}, "Bi 6s": {"electrons_per_atom": 1.7, "centre_eV": -11.19, "lower_mark_eV": -13.4, "upper_mark_eV": -5.7}, "Bi 6p": {"electrons_per_atom": 3.3, "centre_eV": -3.16, "lower_mark_eV": -7.7, "upper_mark_eV": -1.0}}, "states_at_the_fermi_level_per_eV_per_atom": 0.31, "mean_states_per_eV_per_atom_in_ranges_from_the_fermi_level": {"−1.5 to 0 eV": 0.42, "−0.3 to 0 eV": 0.33, "0 to 0.3 eV": 0.29, "0 to 1.5 eV": 0.39}, "shares_at_the_fermi_level_percent": {"Y 4d": 42, "Bi 6p": 28, "Ge 4p": 19, "Bi 6s": 5, "Ge 4s": 2, "the rest": 5}, "states_at_the_fermi_level_per_eV_per_atom_of_its_element": {"Y 4d": 0.39, "Ge 4s": 0.016, "Ge 4p": 0.18, "Bi 6s": 0.043, "Bi 6p": 0.26}}, "ground_state": {"method": "r²SCAN+rVV10", "program": "our DFT code", "energy_above_hull_meV_per_atom": 82, "magnetic_order": "none"}, "notes_on_the_results": {"notes": ["Within 1.5 eV of the Fermi level the density of states, per eV and atom and averaged over about 0.1 eV, is highest (0.64) at the lower end of that range. Within 1.5 eV of the Fermi level it is lowest (0.27) at +0.20 eV."]}, "run_times": {"this_property": ["Our DFT code, r²SCAN+rVV10 single point with density of states (6 atoms, 576 k-points, 3,600-point k-mesh for the density of states): 29 s on 16 vCPUs (AMD EPYC)."]}}